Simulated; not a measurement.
{"formula": "Ba2Cu2Si", "space_group": "R-3m", "property": "orbital make-up of the electronic states", "method": {"name": "r²SCAN+rVV10, with Löwdin's projections of the states", "program": "our DFT code", "known_error": "In our tests on 61 crystals, our DFT code and VASP agreed within 0.05 eV on a centre and 1 point on a share nine times in ten, but another choice of orbitals often changes a share by 10 to 60% of itself, and typically moves a centre by 0.1 eV, or by 0.3 for an early metal's d and 0.7 for a metal's p."}, "notes": ["Our DFT code projects the states on free atoms' orbitals, made orthogonal by Löwdin's method, and our own script averages over energy, so counts and shares are approximate.", "A shell's centre is the mean energy of the middle 80% of its filled states, over all its element's atoms, and its marks are the means around their 10% and 90% points. Its count includes its share of the bonds, so a formally empty shell has one too.", "Energies are from the Fermi level, and states are counted down to −12 eV, or −17 for Ba 5p and Si 3p. A shell may have gaps between its marks, so its centre is a mean and needn't be a level. Weight in a distant band can pull a mark far out, and the centre too.", "Densities of states are of both spins, and are converged to about 5%, except beside narrow peaks and in dips. Those at the Fermi level are averaged over about 0.1 eV, so beside a steep edge they take in its tail.", "The rest of the states lies in shells that aren't named, such as most elements' outer s, or in no orbital, as between the atoms. Most metals' empty p shells aren't projected on, so their neighbours' counts and shares take in part of that weight.", "The empty d shell of Ba is projected on for the shares, and not for the counts.", "The d shell of Ba is wide enough to take in part of the neighbours' states, so its weight at the Fermi level can be too high.", "These states are calculated without spin–orbit coupling, which would split Ba 5p."], "caution": "The crystal's structure or ground state is in some doubt; see the notes after the results.", "structure": {"cell": {"a": 4.16, "c": 27.98}, "sites": [["Ba", "6c", 0, 0, 0.4319], ["Cu", "6c", 0, 0, 0.3203], ["Si", "3a", 0, 0, 0]], "relaxed_in": "r²SCAN+rVV10", "starting_structure": "a calculated one from the Alexandria database"}, "values": {"filled_shells": {"Ba 5p": {"electrons_per_atom": 6.0, "centre_eV": -14.4, "lower_mark_eV": -14.7, "upper_mark_eV": -14.1}, "Cu 3d": {"electrons_per_atom": 9.8, "centre_eV": -3.62, "lower_mark_eV": -4.7, "upper_mark_eV": -2.7}, "Si 3p": {"electrons_per_atom": 3.9, "centre_eV": -3.17, "lower_mark_eV": -6.0, "upper_mark_eV": -0.8}}, "states_at_the_fermi_level_per_eV_per_atom": 0.29, "mean_states_per_eV_per_atom_in_ranges_from_the_fermi_level": {"−1.5 to 0 eV": 0.56, "−0.3 to 0 eV": 0.34, "0 to 0.3 eV": 0.55, "0 to 1.5 eV": 0.77}, "shares_at_the_fermi_level_percent": {"Ba 5d": 56, "Si 3p": 16, "Cu 3d": 8, "the rest": 20}, "states_at_the_fermi_level_per_eV_per_atom_of_its_element": {"Ba 5d": 0.41, "Cu 3d": 0.06, "Si 3p": 0.23}}, "ground_state": {"method": "r²SCAN+rVV10", "program": "our DFT code", "energy_above_hull_meV_per_atom": null, "magnetic_order": "antiferromagnetic"}, "notes_on_the_results": {"notes": ["Within 1.5 eV of the Fermi level the density of states, per eV and atom and averaged over about 0.1 eV, is highest (0.99) at +0.40 eV. Within 1.5 eV of the Fermi level it is lowest (0.26) at −0.05 eV.", "The remaining notes are on the crystal's structure and ground state.", "The crystal's strongest bonds, judged by their lengths, formed layers before its relaxation, and now form a three-dimensional network.", "The spin density's absolute value adds up to 0.76 μB per formula unit, and the moments within atomic spheres, without their signs, to 0.02. Before it's relaxed, this state lies 8.0 meV per atom below the one without spin. Another pattern of the spins is too close in energy to rank, so the pattern is in doubt, and with it the bands near the Fermi level. DFT often gives a metal weak moments that the real one lacks, so this one's may not be real.", "The energy above the hull has no value, since the competing phases weren't searched for spins that no one atom holds, which could lower them too. The crystal's state without spin lies at least 70 meV per atom above the hull, by our list of measured and predicted phases in the same method, and perhaps much more."]}, "run_times": {"this_property": ["Our DFT code, r²SCAN+rVV10 single point with density of states, 4 runs (10 atoms, 10×10×10 k-mesh, 18×18×18 k-mesh for the density of states, spin-polarised): 2.4 to 5.0 min each on 16 vCPUs (Intel Xeon), summing to 15 min.", "Of these, the runs added for the analysis of the shells (methods run: r²SCAN+rVV10) used 2.0 vCPU-hours.", "Of these, the runs added for the analysis of the Fermi level (methods run: r²SCAN+rVV10) used 2.0 vCPU-hours.", "A calculation may also rest on runs that weren't added for it."]}}